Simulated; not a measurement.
{"formula": "K2AgAs3Se6", "space_group": "P2_1/c", "property": "point defect", "of": {"defect": "Se vacancy", "site": ["Se", "4e", 0.0889, 0.2234, 0.056]}, "method": {"name": "r²SCAN+rVV10 supercell at one k-point, searched from several starting structures in PBEsol, corrected for its size, and set against HSE06's band edges", "program": "VASP 6.6.1, with our DFT code for the band edges and the permittivity, and pydefect 0.10.1 for the correction", "known_error": "Seven anion vacancies' levels were 0.6 eV from measured ones on average; formation energies were 0.5 eV off for Schottky and Frenkel pairs, nearly all in halides, and a like calculation of neutral oxygen vacancies was 0.8 eV off."}, "notes": ["Only the nearest neighbours are listed, so longer bonds may be left out.", "The remaining notes are on the crystal's structure and ground state.", "r²SCAN+rVV10 puts Cu's and Ag's filled d levels too high, so such a compound's gap is typically 0.6 to 1.1 eV too narrow, and can close."], "caution": "Some of these results are doubtful; see the notes after them.", "values": {"host_band_gap_eV": 2.14, "stable_charges": [1, 0], "further_charges_may_be_stable": true, "transition_levels": [{"charges": "+1/0", "above_valence_band_eV": 0.69, "below_conduction_band_eV": 1.45}], "formation_energy_with_fermi_level_at_valence_band_top_eV": {"+1": 0.67, "0": 1.36}, "formation_energy_with_fermi_level_in_mid_gap_eV": 1.36, "growth_for_these_energies": {"favours_the_defect": "most", "chemical_potentials_from_elements_at_0_K_eV": {"Se": -0.32}, "in_equilibrium_with": ["elemental As", "solid KAg₃Se₂ from the Materials Project", "solid K₄As₂Se₅ from the Materials Project"]}, "opposite_growth": {"chemical_potentials_from_elements_at_0_K_eV": {"Se": 0.0}, "in_equilibrium_with": ["elemental Se"], "adds_to_formation_energy_eV": 0.32}, "unpaired_electrons": {"+1": 1, "0": 0}, "capture_of_a_carrier": {"charge_before": 1, "captures": "electron", "zero_phonon_line_eV": 1.45, "relaxation_energy_eV": 0.51, "mean_phonon_energy_meV": 12, "huang_rhys_factor": 41.8, "classical_barrier_to_nonradiative_capture_eV": 0.44, "emission_peak_if_radiative_eV": 0.94, "emission_width_at_300_K_eV": 0.38}}, "structure": {"cell": {"a": 12.598, "b": 7.504, "c": 17.93, "beta": 127.96}, "sites": [["K", "4e", 0.0846, 0.1175, 0.2399], ["K", "4e", 0.2813, 0.6331, 0.6133], ["Ag", "4e", 0.0266, 0.0097, 0.4269], ["As", "4e", 0.2816, 0.0919, 0.6575], ["As", "4e", 0.3341, 0.558, 0.3699], ["As", "4e", 0.3863, 0.169, 0.5066], ["Se", "4e", 0.0889, 0.2234, 0.056], ["Se", "4e", 0.1527, 0.6924, 0.229], ["Se", "4e", 0.2158, 0.0943, 0.9196], ["Se", "4e", 0.2522, 0.5844, 0.959], ["Se", "4e", 0.3839, 0.2098, 0.8142], ["Se", "4e", 0.4582, 0.2426, 0.6644]], "relaxed_in": "r²SCAN+rVV10", "starting_structure": "a measured one from the Crystallography Open Database"}, "ground_state": {"method": "r²SCAN+rVV10", "program": "our DFT code", "energy_above_hull_meV_per_atom": 0, "magnetic_order": "none"}, "notes_on_the_results": {"notes": ["Charges from +2 to 0 were calculated, in a supercell of 96 atoms whose images lie 14.7 Å apart. There, at one mean-value k-point, away from Γ, VASP relaxed nine defect structures with PBEsol, and then, with r²SCAN+rVV10, the best at each charge that the defect held. A relaxation stops, often at its first step in the second functional, once it is predicted to gain under 4 meV more in the first or 8 meV in the second, and that gain is counted. One that runs out of steps may have up to 50 meV left. The size correction (after Kumagai and Oba) uses a static permittivity of 8.9 to 11.8 by axis. Of three sites it is on the one that is lowest at a charge of +2, by 0.07 and 0.25 eV in PBEsol. Its other charges were started only there, and on another site its levels may differ. Of the six sites that Se has, only three were calculated.", "Aligned by the mean electrostatic potential, HSE06's valence-band top lies 0.30 eV below r²SCAN+rVV10's, and its conduction-band bottom 0.27 eV above r²SCAN+rVV10's, whose gap is 1.57 eV with the supercell's settings. Unless it is said below, a deep level stays put while those edges move, so its depth changes by that edge's shift.", "It isn't clear whether one of its orbitals shifts with a band edge from r²SCAN to HSE06, which leaves its level (+2/+1) unsettled.", "At a charge of +2, one As atom nearby moves 1.0 Å away from the site, and then has 2 Se at 2.34 to 2.38 Å. At a charge of +1, with one unpaired electron and 60% of the atoms' spin on one As, its nearest As (at first 2.39 Å away) moves about 0.05 Å inwards, and its 2 nearest Ag (at first 2.72 to 2.78 Å away) move about 0.4 Å outwards. At a charge of 0, its nearest As (at first 2.39 Å away) moves by under 0.05 Å on average, and its 2 nearest Ag (at first 2.72 to 2.78 Å away) move about 0.3 Å inwards.", "At a charge of +1 the defect can capture an electron from the conduction-band bottom, which frees 1.45 eV. The atoms then move, by 11.8 amu^½ Å in mass-weighted distance, and give 0.51 eV to phonons, so the emission peaks at 0.94 eV. Of that relaxation, 0.07 eV is the correction for the cell's size, mostly for the ions' polarisation beyond it. The motion and its forces are only those within the cell. By the forces that set off that motion, the phonons' mean energy is 12 meV, and so the Huang–Rhys factor is 42. That makes the band 0.18 eV wide at half its height in the cold, and 0.38 eV at 300 K. The two states' parabolas cross 0.44 eV up, which is the classical barrier to capture without light. Any error in HSE06's gap passes into these energies. Stiff modes rule the phonons' mean energy, so the Huang–Rhys factor is a lower bound. In our tests in GaN, this method's emission peaks were 0.15 to 0.9 eV too low.", "No run was made at a negative charge, since the search stops where PBEsol shows no level of the defect's own for more electrons, so such a state isn't ruled out.", "The energy at a charge of +2 turns on whether one of its orbitals shifts with a band edge from r²SCAN to HSE06, so neither that nor its levels are settled. A separate search, for the crystal's doping limits, found this defect lower, with a formation energy at the valence-band top of 2.80 eV at a charge of −1 and 4.51 eV at −2, though perhaps on another site. So a stable charge or a level may be missing or wrong here. Whether a charge more positive than +1 is stable isn't known, since that turns on an energy that this method can't give.", "These numbers aren't settled, and are only for information. With the Fermi level at the valence-band top, the formation energy came out at 0.55 eV at a charge of +2. Counted from the valence-band top, the runs put the level (+2/+1) at 0.12 eV."]}, "run_times": {"this_property": ["Our DFT code, r²SCAN single point, 2 runs (48 atoms): 25 s (12 k-points) and 40 s (32 k-points) on 16 vCPUs (Intel Xeon).", "Our DFT code, r²SCAN single point with band energies, 4 runs (48 atoms): from 31 s (18 k-points, bands at 4 k-points) to 2.2 min (12 k-points, bands at 55 k-points) on 16 vCPUs, summing to 5.6 min.", "Our DFT code, HSE06 single point with band energies (48 atoms, 4 k-points, bands at 3 k-points): 1.8 h on 32 vCPUs (Intel Xeon).", "Our DFT code, r²SCAN DFPT Γ-point phonons, permittivity and Born charges with their ground state (48 atoms, 12 k-points, further k-points of its own for the field's response): 22 min on 16 vCPUs (Intel Xeon).", "pydefect, finite-size charge corrections, 9 runs: 2 s each on 4 vCPUs, summing to 18 s.", "Its runs, timed or not, include those on the perfect crystal, and any on an element, but not those behind its hull of competing phases."]}}